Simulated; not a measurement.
{"series": "The ions of Mo(NtBu)X, in the gas", "what_changes": "the ligand X", "about": "These values are gathered from the members' own records, and the series may have further members that aren't given here. A pair of members is compared in the methods that have both. The methods disagree on it if two put it in opposite orders, each by more than any stated margin, and it's otherwise too close to tell if one is within that margin. Signs are counted likewise. A percentage is null where the mean size is within the margin. Agreement between methods doesn't show that they're right.", "quantities": [{"quantity": "the vertical ionisation energy, in eV", "methods_and_checks": ["Single points in PySCF, in a triple-zeta basis with diffuse functions (quadruple zeta for CCSD(T)), on ωB97X-D3(BJ) structures, with a shared spin–orbit shift and, unless the value is vertical, zero-point energy. A member may never have been made. The check that follows covers only the members that are marked as within it. On 24 measured vertical ionisation energies of transition metals' compounds (d⁰ and d¹⁰ halides and oxides, metallocenes and two carbonyls), ωB97M-V is off by a mean of 0.22 eV (2.3%), which passes the limit of 5% that was set beforehand, as do its trends."], "members": [{"member": "Mo(NtBu)H (X = H)", "note": "In the reference determinant of CCSD(T), Mo(NtBu)H⁺ at the neutral's structure is a mixture of spins (⟨S²⟩ is 2.19, against 2.00 for a pure triplet), which makes CCSD(T) and B2GP-PLYP-D3(BJ) less sure.", "ωB97M-V": 7.42, "PBE0-D3(BJ)": 7.47, "r²SCAN-D4": 7.52, "B2GP-PLYP-D3(BJ)": 7.56, "CCSD(T)": 7.49}, {"member": "Mo(NtBu)Me (X = Me)", "note": "In the reference determinant of B2GP-PLYP-D3(BJ), Mo(NtBu)Me⁺ at the neutral's structure is a mixture of spins (⟨S²⟩ is 2.36, against 2.00 for a pure triplet), which makes B2GP-PLYP-D3(BJ) less sure.", "ωB97M-V": 7.2, "PBE0-D3(BJ)": 7.24, "r²SCAN-D4": 7.26, "B2GP-PLYP-D3(BJ)": 7.33, "CCSD(T)": 7.29}, {"member": "Mo(NtBu)F (X = F)", "note": "In the reference determinant of CCSD(T), Mo(NtBu)F⁺ at the neutral's structure is a mixture of spins (⟨S²⟩ is 2.17, against 2.00 for a pure triplet), which makes CCSD(T) and B2GP-PLYP-D3(BJ) less sure.", "ωB97M-V": 7.75, "PBE0-D3(BJ)": 7.85, "r²SCAN-D4": 7.96, "B2GP-PLYP-D3(BJ)": 8.0, "CCSD(T)": 7.94}, {"member": "Mo(NtBu)Cl (X = Cl)", "note": "In the reference determinant of CCSD(T), Mo(NtBu)Cl⁺ at the neutral's structure is a mixture of spins (⟨S²⟩ is 2.17, against 2.00 for a pure triplet), which makes CCSD(T) and B2GP-PLYP-D3(BJ) less sure.", "ωB97M-V": 7.78, "PBE0-D3(BJ)": 7.83, "r²SCAN-D4": 7.91, "B2GP-PLYP-D3(BJ)": 7.98, "CCSD(T)": 7.94}, {"member": "Mo(NtBu)Br (X = Br)", "note": "In the reference determinant of CCSD(T), Mo(NtBu)Br⁺ at the neutral's structure is a mixture of spins (⟨S²⟩ is 2.17, against 2.00 for a pure triplet), which makes CCSD(T) and B2GP-PLYP-D3(BJ) less sure.", "ωB97M-V": 7.74, "PBE0-D3(BJ)": 7.76, "r²SCAN-D4": 7.83, "B2GP-PLYP-D3(BJ)": 7.9, "CCSD(T)": 7.87}, {"member": "Mo(NtBu)(NH2) (X = NH2, amido)", "note": "In the reference determinant of B2GP-PLYP-D3(BJ), Mo(NtBu)(NH2)⁺ at the neutral's structure is a mixture of spins (⟨S²⟩ is 2.24, against 2.00 for a pure triplet), which makes B2GP-PLYP-D3(BJ) less sure.", "ωB97M-V": 7.21, "PBE0-D3(BJ)": 7.28, "r²SCAN-D4": 7.38, "B2GP-PLYP-D3(BJ)": 7.33, "CCSD(T)": 7.37}, {"member": "Mo(NtBu)(NMe2) (X = NMe2, dimethylamido)", "note": "In the reference determinant of B2GP-PLYP-D3(BJ), Mo(NtBu)(NMe2)⁺ at the neutral's structure is a mixture of spins (⟨S²⟩ is 2.17, against 2.00 for a pure triplet), which makes B2GP-PLYP-D3(BJ) less sure. In PBE0-D3(BJ) and r²SCAN-D4, Mo(NtBu)(NMe2)⁺ at the neutral's structure slid away from the electronic state that it started in.", "ωB97M-V": 6.96, "PBE0-D3(BJ)": 6.89, "r²SCAN-D4": 6.77, "B2GP-PLYP-D3(BJ)": 7.0}, {"member": "Mo(NtBu)(OH) (X = OH, hydroxo)", "note": "In the reference determinant of B2GP-PLYP-D3(BJ), Mo(NtBu)(OH)⁺ at the neutral's structure is a mixture of spins (⟨S²⟩ is 2.32, against 2.00 for a pure triplet), which makes B2GP-PLYP-D3(BJ) less sure.", "ωB97M-V": 7.39, "PBE0-D3(BJ)": 7.47, "r²SCAN-D4": 7.58, "B2GP-PLYP-D3(BJ)": 7.57, "CCSD(T)": 7.57}], "agreement": {"margin": 0.05, "all methods": {"on_each_member's_sign": {"agree": 8, "disagree": 0}, "on_each_pair's_order": {"agree": 23, "disagree": 0, "too_close_to_tell": 5}}, "PBE0-D3(BJ) against ωB97M-V": {"on_each_member's_sign": {"agree": 8, "disagree": 0}, "on_each_pair's_order": {"agree": 23, "disagree": 0, "too_close_to_tell": 5}, "mean_difference": 0.0425, "mean_absolute_difference_as_percent_of_the_mean_size": 0.8, "mean_absolute_difference_in_changes_between_members_as_percent_of_their_mean_size": 15.6}, "r²SCAN-D4 against ωB97M-V": {"on_each_member's_sign": {"agree": 8, "disagree": 0}, "on_each_pair's_order": {"agree": 23, "disagree": 0, "too_close_to_tell": 5}, "mean_difference": 0.095, "mean_absolute_difference_as_percent_of_the_mean_size": 1.9, "mean_absolute_difference_in_changes_between_members_as_percent_of_their_mean_size": 36.8}, "B2GP-PLYP-D3(BJ) against ωB97M-V": {"on_each_member's_sign": {"agree": 8, "disagree": 0}, "on_each_pair's_order": {"agree": 23, "disagree": 0, "too_close_to_tell": 5}, "mean_difference": 0.153, "mean_absolute_difference_as_percent_of_the_mean_size": 2.1, "mean_absolute_difference_in_changes_between_members_as_percent_of_their_mean_size": 20.2}, "CCSD(T) against ωB97M-V": {"on_each_member's_sign": {"agree": 7, "disagree": 0}, "on_each_pair's_order": {"agree": 16, "disagree": 0, "too_close_to_tell": 5}, "mean_difference": 0.14, "mean_absolute_difference_as_percent_of_the_mean_size": 1.9, "mean_absolute_difference_in_changes_between_members_as_percent_of_their_mean_size": 18.0}}}, {"quantity": "the adiabatic ionisation energy, in eV", "methods_and_checks": ["Single points in PySCF, in a triple-zeta basis with diffuse functions (quadruple zeta for CCSD(T)), on ωB97X-D3(BJ) structures, with a shared spin–orbit shift and, unless the value is vertical, zero-point energy. A member may never have been made. Each ion has the lowest form that any start reached. Other isomers weren't searched for, and may lie lower. The check that follows covers only the members that are marked as within it. On 23 measured adiabatic ionisation energies of transition metals' compounds (small oxides, carbonyls, Cp compounds and three monofluorides), ωB97M-V is off by a mean of 0.22 eV (2.9%), which passes the limit of 5% that was set beforehand, as do its trends."], "members": [{"member": "Mo(NtBu)H (X = H)", "note": "In the reference determinant of B2GP-PLYP-D3(BJ), Mo(NtBu)H⁺ is a mixture of spins (⟨S²⟩ is 2.32, against 2.00 for a pure triplet), which makes B2GP-PLYP-D3(BJ) less sure.", "ωB97M-V": 6.51, "PBE0-D3(BJ)": 6.47, "r²SCAN-D4": 6.46, "B2GP-PLYP-D3(BJ)": 6.44, "CCSD(T)": 6.46}, {"member": "Mo(NtBu)Me (X = Me)", "note": "In the reference determinant of B2GP-PLYP-D3(BJ), Mo(NtBu)Me⁺ is a mixture of spins (⟨S²⟩ is 2.30, against 2.00 for a pure triplet), which makes B2GP-PLYP-D3(BJ) less sure.", "ωB97M-V": 6.38, "PBE0-D3(BJ)": 6.32, "r²SCAN-D4": 6.29, "B2GP-PLYP-D3(BJ)": 6.28, "CCSD(T)": 6.33}, {"member": "Mo(NtBu)F (X = F)", "note": "In the reference determinant of B2GP-PLYP-D3(BJ), Mo(NtBu)F⁺ is a mixture of spins (⟨S²⟩ is 2.28, against 2.00 for a pure triplet), which makes B2GP-PLYP-D3(BJ) less sure.", "ωB97M-V": 7.46, "PBE0-D3(BJ)": 7.48, "r²SCAN-D4": 7.42, "B2GP-PLYP-D3(BJ)": 7.51, "CCSD(T)": 7.58}, {"member": "Mo(NtBu)Cl (X = Cl)", "note": "In the reference determinant of B2GP-PLYP-D3(BJ), Mo(NtBu)Cl⁺ is a mixture of spins (⟨S²⟩ is 2.28, against 2.00 for a pure triplet), which makes B2GP-PLYP-D3(BJ) less sure.", "ωB97M-V": 7.33, "PBE0-D3(BJ)": 7.31, "r²SCAN-D4": 7.29, "B2GP-PLYP-D3(BJ)": 7.32, "CCSD(T)": 7.41}, {"member": "Mo(NtBu)Br (X = Br)", "note": "In the reference determinant of B2GP-PLYP-D3(BJ), Mo(NtBu)Br⁺ is a mixture of spins (⟨S²⟩ is 2.29, against 2.00 for a pure triplet), which makes B2GP-PLYP-D3(BJ) less sure.", "ωB97M-V": 7.26, "PBE0-D3(BJ)": 7.23, "r²SCAN-D4": 7.21, "B2GP-PLYP-D3(BJ)": 7.22, "CCSD(T)": 7.32}, {"member": "Mo(NtBu)(NH2) (X = NH2, amido)", "note": "In the reference determinant of B2GP-PLYP-D3(BJ), Mo(NtBu)(NH2)⁺ is a mixture of spins (⟨S²⟩ is 2.29, against 2.00 for a pure triplet), which makes B2GP-PLYP-D3(BJ) less sure.", "ωB97M-V": 6.58, "PBE0-D3(BJ)": 6.52, "r²SCAN-D4": 6.48, "B2GP-PLYP-D3(BJ)": 6.57, "CCSD(T)": 6.59}, {"member": "Mo(NtBu)(NMe2) (X = NMe2, dimethylamido)", "note": "The methods disagree on the spin of Mo(NtBu)(NMe2)⁺: the singlet is lower in B2GP-PLYP-D3(BJ), by up to 0.02 eV. The relaxed Mo(NtBu)(NMe2)⁺ is taken as the triplet in every method. In the reference determinant of B2GP-PLYP-D3(BJ), Mo(NtBu)(NMe2)⁺ is a mixture of spins (⟨S²⟩ is 2.31, against 2.00 for a pure triplet), which makes B2GP-PLYP-D3(BJ) less sure.", "ωB97M-V": 6.3, "PBE0-D3(BJ)": 6.21, "r²SCAN-D4": 6.15, "B2GP-PLYP-D3(BJ)": 6.23}, {"member": "Mo(NtBu)(OH) (X = OH, hydroxo)", "note": "In the reference determinant of B2GP-PLYP-D3(BJ), Mo(NtBu)(OH)⁺ is a mixture of spins (⟨S²⟩ is 2.24, against 2.00 for a pure triplet), which makes B2GP-PLYP-D3(BJ) less sure.", "ωB97M-V": 6.98, "PBE0-D3(BJ)": 6.98, "r²SCAN-D4": 6.92, "B2GP-PLYP-D3(BJ)": 6.99, "CCSD(T)": 7.07}], "agreement": {"margin": 0.05, "all methods": {"on_each_member's_sign": {"agree": 8, "disagree": 0}, "on_each_pair's_order": {"agree": 26, "disagree": 0, "too_close_to_tell": 2}}, "PBE0-D3(BJ) against ωB97M-V": {"on_each_member's_sign": {"agree": 8, "disagree": 0}, "on_each_pair's_order": {"agree": 27, "disagree": 0, "too_close_to_tell": 1}, "mean_difference": -0.035, "mean_absolute_difference_as_percent_of_the_mean_size": 0.6, "mean_absolute_difference_in_changes_between_members_as_percent_of_their_mean_size": 7.7}, "r²SCAN-D4 against ωB97M-V": {"on_each_member's_sign": {"agree": 8, "disagree": 0}, "on_each_pair's_order": {"agree": 27, "disagree": 0, "too_close_to_tell": 1}, "mean_difference": -0.0725, "mean_absolute_difference_as_percent_of_the_mean_size": 1.1, "mean_absolute_difference_in_changes_between_members_as_percent_of_their_mean_size": 7.7}, "B2GP-PLYP-D3(BJ) against ωB97M-V": {"on_each_member's_sign": {"agree": 8, "disagree": 0}, "on_each_pair's_order": {"agree": 27, "disagree": 0, "too_close_to_tell": 1}, "mean_difference": -0.03, "mean_absolute_difference_as_percent_of_the_mean_size": 0.7, "mean_absolute_difference_in_changes_between_members_as_percent_of_their_mean_size": 10.7}, "CCSD(T) against ωB97M-V": {"on_each_member's_sign": {"agree": 7, "disagree": 0}, "on_each_pair's_order": {"agree": 21, "disagree": 0}, "mean_difference": 0.0371, "mean_absolute_difference_as_percent_of_the_mean_size": 0.9, "mean_absolute_difference_in_changes_between_members_as_percent_of_their_mean_size": 15.5}}}, {"quantity": "the adiabatic electron affinity, in eV", "methods_and_checks": ["Single points in PySCF, in a triple-zeta basis with diffuse functions (quadruple zeta for CCSD(T)), on ωB97X-D3(BJ) structures, with a shared spin–orbit shift and, unless the value is vertical, zero-point energy. A member may never have been made. Each ion has the lowest form that any start reached. Other isomers weren't searched for, and may lie lower. The check that follows covers only the members that are marked as within it. On 36 measured adiabatic electron affinities of transition metals' compounds (mostly oxides and carbonyls, with only two halides), ωB97M-V is off by a mean of 0.20 eV (9.8%), which passes the limit of 12% that was set beforehand, as do its trends."], "members": [{"member": "Mo(NtBu)H (X = H)", "note": "The methods disagree on the spin of Mo(NtBu)H⁻: the quintet is lower in PBE0-D3(BJ) and r²SCAN-D4, by up to 0.15 eV. The relaxed Mo(NtBu)H⁻ is taken as the triplet in every method. In the reference determinant of B2GP-PLYP-D3(BJ), Mo(NtBu)H⁻ is a mixture of spins (⟨S²⟩ is 2.41, against 2.00 for a pure triplet), which makes B2GP-PLYP-D3(BJ) less sure.", "ωB97M-V": 0.91, "PBE0-D3(BJ)": 0.64, "r²SCAN-D4": 0.6, "B2GP-PLYP-D3(BJ)": 0.81, "CCSD(T)": 0.93}, {"member": "Mo(NtBu)Me (X = Me)", "note": "In the reference determinant of B2GP-PLYP-D3(BJ), Mo(NtBu)Me⁻ is a mixture of spins (⟨S²⟩ is 2.35, against 2.00 for a pure triplet), which makes B2GP-PLYP-D3(BJ) less sure.", "ωB97M-V": 0.94, "PBE0-D3(BJ)": 0.65, "r²SCAN-D4": 0.6, "B2GP-PLYP-D3(BJ)": 0.86, "CCSD(T)": 0.97}, {"member": "Mo(NtBu)F (X = F)", "note": "In the reference determinant of B2GP-PLYP-D3(BJ), Mo(NtBu)F⁻ is a mixture of spins (⟨S²⟩ is 2.18, against 2.00 for a pure triplet), which makes B2GP-PLYP-D3(BJ) less sure.", "ωB97M-V": 1.22, "PBE0-D3(BJ)": 0.87, "r²SCAN-D4": 0.76, "B2GP-PLYP-D3(BJ)": 1.17, "CCSD(T)": 1.19}, {"member": "Mo(NtBu)Cl (X = Cl)", "note": "In the reference determinant of B2GP-PLYP-D3(BJ), Mo(NtBu)Cl⁻ is a mixture of spins (⟨S²⟩ is 2.17, against 2.00 for a pure triplet), which makes B2GP-PLYP-D3(BJ) less sure.", "ωB97M-V": 1.38, "PBE0-D3(BJ)": 1.01, "r²SCAN-D4": 0.9, "B2GP-PLYP-D3(BJ)": 1.34, "CCSD(T)": 1.34}, {"member": "Mo(NtBu)Br (X = Br)", "note": "In the reference determinant of B2GP-PLYP-D3(BJ), Mo(NtBu)Br⁻ is a mixture of spins (⟨S²⟩ is 2.18, against 2.00 for a pure triplet), which makes B2GP-PLYP-D3(BJ) less sure.", "ωB97M-V": 1.42, "PBE0-D3(BJ)": 1.05, "r²SCAN-D4": 0.93, "B2GP-PLYP-D3(BJ)": 1.37, "CCSD(T)": 1.38}, {"member": "Mo(NtBu)(NH2) (X = NH2, amido)", "note": "In the reference determinant of B2GP-PLYP-D3(BJ), Mo(NtBu)(NH2)⁻ is a mixture of spins (⟨S²⟩ is 2.31, against 2.00 for a pure triplet), which makes B2GP-PLYP-D3(BJ) less sure.", "ωB97M-V": 0.9, "PBE0-D3(BJ)": 0.59, "r²SCAN-D4": 0.52, "B2GP-PLYP-D3(BJ)": 0.78, "CCSD(T)": 0.9}, {"member": "Mo(NtBu)(NMe2) (X = NMe2, dimethylamido)", "note": "In the reference determinant of B2GP-PLYP-D3(BJ), Mo(NtBu)(NMe2)⁻ is a mixture of spins (⟨S²⟩ is 2.26, against 2.00 for a pure triplet), which makes B2GP-PLYP-D3(BJ) less sure.", "ωB97M-V": 0.88, "PBE0-D3(BJ)": 0.57, "r²SCAN-D4": 0.5, "B2GP-PLYP-D3(BJ)": 0.75}, {"member": "Mo(NtBu)(OH) (X = OH, hydroxo)", "note": "In the reference determinant of B2GP-PLYP-D3(BJ), Mo(NtBu)(OH)⁻ is a mixture of spins (⟨S²⟩ is 2.21, against 2.00 for a pure triplet), which makes B2GP-PLYP-D3(BJ) less sure.", "ωB97M-V": 0.97, "PBE0-D3(BJ)": 0.64, "r²SCAN-D4": 0.56, "B2GP-PLYP-D3(BJ)": 0.89, "CCSD(T)": 0.93}], "agreement": {"margin": 0.05, "all methods": {"on_each_member's_sign": {"agree": 8, "disagree": 0}, "on_each_pair's_order": {"agree": 19, "disagree": 0, "too_close_to_tell": 9}}, "PBE0-D3(BJ) against ωB97M-V": {"on_each_member's_sign": {"agree": 8, "disagree": 0}, "on_each_pair's_order": {"agree": 19, "disagree": 0, "too_close_to_tell": 9}, "mean_difference": -0.325, "mean_absolute_difference_as_percent_of_the_mean_size": 30.2, "mean_absolute_difference_in_changes_between_members_as_percent_of_their_mean_size": 17.4}, "r²SCAN-D4 against ωB97M-V": {"on_each_member's_sign": {"agree": 8, "disagree": 0}, "on_each_pair's_order": {"agree": 19, "disagree": 0, "too_close_to_tell": 9}, "mean_difference": -0.406, "mean_absolute_difference_as_percent_of_the_mean_size": 37.7, "mean_absolute_difference_in_changes_between_members_as_percent_of_their_mean_size": 31.2}, "B2GP-PLYP-D3(BJ) against ωB97M-V": {"on_each_member's_sign": {"agree": 8, "disagree": 0}, "on_each_pair's_order": {"agree": 21, "disagree": 0, "too_close_to_tell": 7}, "mean_difference": -0.0812, "mean_absolute_difference_as_percent_of_the_mean_size": 7.5, "mean_absolute_difference_in_changes_between_members_as_percent_of_their_mean_size": 15.8}, "CCSD(T) against ωB97M-V": {"on_each_member's_sign": {"agree": 7, "disagree": 0}, "on_each_pair's_order": {"agree": 14, "disagree": 0, "too_close_to_tell": 7}, "mean_difference": -0.0143, "mean_absolute_difference_as_percent_of_the_mean_size": 2.6, "mean_absolute_difference_in_changes_between_members_as_percent_of_their_mean_size": 13.3}}}, {"quantity": "the peak of the total cross section for ionisation by electrons, in Å²", "methods_and_checks": ["The binary-encounter-Bethe (BEB) model, on PySCF's Hartree–Fock orbitals with its threshold moved to DFT's ionisation energy, or on G₀W₀'s levels from ωB97X-D3(BJ). Both have core potentials beyond Ne. On 1 measured peak cross section of a transition metal's compound, BEB on Hartree–Fock's levels is off by 0.30 Å² (2.0%), but that is too few to judge."], "members": [{"member": "Mo(NtBu)H (X = H)", "BEB on Hartree–Fock's levels": 17.8, "BEB on G₀W₀'s levels": 20.6}, {"member": "Mo(NtBu)Me (X = Me)", "BEB on Hartree–Fock's levels": 20.6, "BEB on G₀W₀'s levels": 24.0}, {"member": "Mo(NtBu)F (X = F)", "BEB on Hartree–Fock's levels": 17.2, "BEB on G₀W₀'s levels": 20.2}, {"member": "Mo(NtBu)Cl (X = Cl)", "BEB on Hartree–Fock's levels": 19.7, "BEB on G₀W₀'s levels": 22.9}, {"member": "Mo(NtBu)Br (X = Br)", "BEB on Hartree–Fock's levels": 20.6, "BEB on G₀W₀'s levels": 23.8}, {"member": "Mo(NtBu)(NH2) (X = NH2, amido)", "BEB on Hartree–Fock's levels": 20.1, "BEB on G₀W₀'s levels": 23.5}, {"member": "Mo(NtBu)(NMe2) (X = NMe2, dimethylamido)", "BEB on Hartree–Fock's levels": 25.3, "BEB on G₀W₀'s levels": 29.6}, {"member": "Mo(NtBu)(OH) (X = OH, hydroxo)", "BEB on Hartree–Fock's levels": 18.9, "BEB on G₀W₀'s levels": 22.2}], "agreement": {"BEB on G₀W₀'s levels against BEB on Hartree–Fock's levels": {"on_each_member's_sign": {"agree": 8, "disagree": 0}, "on_each_pair's_order": {"agree": 27, "disagree": 0, "too_close_to_tell": 1}, "mean_difference": 3.32, "mean_absolute_difference_as_percent_of_the_mean_size": 16.6, "mean_absolute_difference_in_changes_between_members_as_percent_of_their_mean_size": 17.3}}}, {"quantity": "the mean static electronic polarisability, in Å³", "methods_and_checks": ["ωB97M-V without its VV10 term, in PySCF, with all electrons in x2c-TZVPPall and diffuse functions. The polarisability is the electronic part alone, from the dipole in small static fields. The check that follows covers only the members that are marked as within it. On 16 measured polarisabilities (of hydrides, halides, three metallocenes and OsO4), ωB97M-V is off by a mean of 0.31 Å³ (3.6%), which passes the limit of 6% that was set beforehand, as do its trends."], "members": [{"member": "Mo(NtBu)H (X = H)", "ωB97M-V": 17.2}, {"member": "Mo(NtBu)Me (X = Me)", "ωB97M-V": 19.0}, {"member": "Mo(NtBu)F (X = F)", "ωB97M-V": 15.9}, {"member": "Mo(NtBu)Cl (X = Cl)", "ωB97M-V": 18.3}, {"member": "Mo(NtBu)Br (X = Br)", "ωB97M-V": 19.6}, {"member": "Mo(NtBu)(NH2) (X = NH2, amido)", "ωB97M-V": 18.3}, {"member": "Mo(NtBu)(NMe2) (X = NMe2, dimethylamido)", "ωB97M-V": 22.5}, {"member": "Mo(NtBu)(OH) (X = OH, hydroxo)", "ωB97M-V": 17.0}]}]}